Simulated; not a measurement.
{"formula": "SrRuSn2", "space_group": "P2_1/m", "property": "plasma frequency and Fermi velocity", "method": {"name": "r²SCAN", "program": "The DFT code and BoltzTraP2 26.3.1", "known_error": "In our tests on 28 metals, its plasma frequencies missed the measured ones by 13% in the median and were mostly too high, most of all in the magnets Fe and FeSn, at 1.7 and 2.6 times the measured."}, "notes": ["BoltzTraP2 interpolated the bands from 742 irreducible k-points. The sums over the Fermi surface are at 300 K, without spin–orbit coupling. The plasma frequency is Drude's, unscreened. All electrons are taken to have one mean free path λ, which isn't calculated. Correlations that make electrons heavier are left out."], "structure": {"cell": {"a": 4.988, "b": 4.77, "c": 9.051, "beta": 105.22}, "sites": [["Sr", "2e", 0.0845, 0.25, 0.2072], ["Ru", "2e", 0.2286, 0.25, 0.6043], ["Sn", "2e", 0.4502, 0.25, 0.8962], ["Sn", "2e", 0.6905, 0.25, 0.4977]], "relaxed_in": "r²SCAN", "starting_structure": "a calculated one from the Alexandria database"}, "values": {"plasma_frequency_eV": 2.97, "rms_fermi_velocity_1e5_m_per_s": 4.2, "resistivity_times_mean_free_path_1e-16_ohm_m2": 24.6, "lowest_plasma_frequency_eV": 2.55, "highest_plasma_frequency_eV": 3.32, "resistivity_times_mean_free_path_along_best_axis_1e-16_ohm_m2": 19.2, "resistivity_times_mean_free_path_along_worst_axis_1e-16_ohm_m2": 31.4}, "ground_state": {"method": "r²SCAN", "program": "dft", "energy_above_hull_meV_per_atom": 50, "magnetic_order": "none"}, "notes_on_the_results": {"notes": ["The plasma frequency is 3.32 eV along b, 3.00 at 12° from [10−1] and 2.55 at 21° from [101], with a root mean square of 2.97. On their own k-mesh, these sums have 0.50 states per eV and atom at the Fermi level.", "The resistivity times λ is 19.2 × 10⁻¹⁶ Ω m² along b, 26.2 at 5° from [10−1] and 31.4 at 28° from [101], with a harmonic mean of 24.6."]}, "run_times": {"this_property": ["r²SCAN single point with band energies, 5 runs (8 atoms, 216 k-points): from 10 s (bands at 105 k-points) to 18 s (bands at 320 k-points) on 16 vCPUs (AMD EPYC), summing to 73 s.", "BoltzTraP2, band interpolation and Boltzmann transport, 3 runs (8 atoms, 5 bands): from 3 s (105 irreducible k-points) to 5 s (742 irreducible k-points) on 4 vCPUs (AMD EPYC), summing to 12 s.", "Together these used 20 vCPU-minutes."]}}